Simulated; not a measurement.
{"fragment": "(CH3)3CN", "formula": "C4H9N", "covered_by": "O*, 16 in the cell, or 9.1 a nm²", "face": "Mo(110)", "about": "Part of a network of reactions for the thermal atomic layer deposition of Mo on itself. The slab was cut from the crystal at rev-vdW-DF2's lattice (a = 3.149 Å), and is 6.7 Å thick, with its lowest 50% of atoms held. In rev-vdW-DF2's tests of this slab with Cl, CO and an adatom, a finer k-mesh than the energies' moved an energy of adsorption by up to 0.03 eV (1.5%), a wider cell (where the site was the same) by 0.02 eV (0.8%), and more held layers by 0.02 eV (0.9%), where the percentages are of those energies' mean size. ", "method": "Plane-wave PAW DFT in our DFT code. rev-vdW-DF2 made the structures and vibrations, from starts that learned potentials proposed, and r²SCAN+rVV10, optB88-vdW and RPBE are single points on those structures. optB88-vdW is close kin to rev-vdW-DF2, so their agreement shows little. RPBE has no dispersion, so it binds large fragments too weakly, to the slab and to each other. A star marks what is adsorbed. Energies are electronic, with no zero-point energy unless they say so. PET-MAD ran with D3 dispersion. The slab is Mo100, with its lowest 50 atoms held, in a cell of 1.75 nm² by 25 Å, with a dipole correction. Its k-mesh is 2×2 shifted for structures and 3×3 for energies, which are extrapolated from a Gaussian smearing of 0.2 eV. Each energy had a search for lower electronic states. rev-vdW-DF2's also tested for a magnet, and the other methods have spin only where it found one. In a bond or a structure the slab's atoms are marked (s) and the layer's (l), and z is from the slab's highest atom under the layer alone. Atoms count as bonded within 1.22 times the sum of their covalent radii plus 0.1 Å, and hollows of different stacking aren't told apart. Wavenumbers are with the slab held still, so by the reduced mass the stretch of a bond to one of its atoms is too low, by up to about half where that atom is much the lighter. The layer is held still too, so the stretch of a heavy atom's bond to one of its light atoms can be several times too low. The layer's copies are spectators, and whatever the equation names is added to them. Every structure has that same count, which stay whole on the slab but are arranged anew, and its energy is taken against the layer alone, as its own search arranged it, which needn't be the lowest way. What is added can squeeze the spectators into the rest of a small cell, which can cost more than on a wide face at this coverage. Only a metal atom that is added, bare or in a complex, may bond to spectators, and not if one of its ligands is their like. Any other bond to one counts as another species, and so as another step. Whether such a layer would form, or last at a process's temperature, isn't tested here.", "the_layer_alone_in_rev-vdW-DF2": {"copies_by_their_bonds": {"O to 3 Mo": 15, "O to 4 Mo": 1}}, "known_errors": ["Against 9 binding energies of H, O and small molecules on Ru, Rh and Ir, derived from measurements, the mean absolute error was 0.33 eV (29% of the mean size) in rev-vdW-DF2, 0.49 (43%) in r²SCAN+rVV10, 0.33 (29%) in optB88-vdW and 0.29 (25%) in RPBE. In rev-vdW-DF2, all of them were too strong. RPBE's error is mostly that of NH₃ and two alkanes, which it binds too weakly or not at all. In rev-vdW-DF2, 7 differences between them of over 0.2 eV (0.61 on average) were 25% off, and 100% had the right sign. So rev-vdW-DF2 missed our pass mark (0.2 eV and 25%, with differences under 50% off and 85% right in sign). Trends between faces are barely tested. No measured case had a halogen, a precursor or a large ligand, or was on Mo or a compound.", "That check is of clean faces. Among spectators only two values were checked, water's binding among O on Ru and CO's barrier to burning among O on Rh (with 0.44 of a layer, against the measured 0.5), and the mean absolute error was 0.18 eV (20% of the mean size) in rev-vdW-DF2, 0.33 (37%) in r²SCAN+rVV10, 0.18 (21%) in optB88-vdW and 0.27 (30%) in RPBE. These are too few for a pass.", "A lower arrangement may exist. A fragment that is no step's reactant has seldom had such a start.", "Of 161 random states and tops on covered faces, a search twice as long from another seed found one lower by over 0.1 eV for 29 (18%), by 1.12 eV at most, and only a higher one for 25. It found one for 1 of the 2 that had none.", "In 14 random cases with no spin in the narrower cells, VASP's r²SCAN+rVV10 gave the saddles' heights over their two ends within 0.008 eV of this program's on average (1.0% of their mean size), and 0.04 eV at worst."], "search": "The learned potential PET-MAD relaxed 56 starts, and then 32 changes to the lowest. Some were set aside, as it broke up (6 starts). Another learned potential relaxed the lowest again. DFT relaxed 4 of the proposed structures.", "reaction": "4 CH4(g) + NH3(g) → (CH3)3CN* + 5 H2(g)", "its_energy_eV": {"covered": {"rev-vdW-DF2": 1.05, "r²SCAN+rVV10": 1.26, "optB88-vdW": 0.93, "RPBE": 3.11, "range": "2.18 eV, 137% of their mean size (0.33 eV without RPBE)", "signs": "agree"}, "clean": {"rev-vdW-DF2": 0.67, "r²SCAN+rVV10": 0.88, "optB88-vdW": 0.58, "RPBE": 2.51}}, "rise_from_the_clean_face_eV": {"rev-vdW-DF2": 0.37, "r²SCAN+rVV10": 0.37, "optB88-vdW": 0.35, "RPBE": 0.6, "range": "0.25 eV, 59% of their mean size (0.02 eV without RPBE)", "signs": "agree"}, "in_rev-vdW-DF2": {"bonded": "N to 3 Mo", "bonded_on_the_clean_face": "N to 3 Mo", "bonds_to_the_slab_Å": {"N14–Mo(s)": [2.07, 2.08, 2.15]}, "own_bonds_Å": {"C1–C5": 1.53, "C5–C6": 1.54, "C5–C10": 1.53, "C5–N14": 1.51}, "bader_charge_e": -0.72, "bader_charges_e": {"C1": 0.01, "C5": 0.31, "C6": 0.0, "C10": 0.02, "N14": -1.17}, "work_function_eV": {"the_layer_alone": 5.62, "with_it": 5.28}, "wavenumbers_cm-1": "61 99 108 217 226 238 251 296 300 370 379 487 515 537 766 862 897 905 935 1007 1014 1144 1196 1204 1336 1348 1375 1424 1430 1434 1448 1452 1464 2941 2950 2953 3006 3015 3018 3025 3039 3042", "to_the_nearest_spectators_Å": ["H4–O(l) 2.34", "H11–O(l) 2.35", "H7–O(l) 2.37"], "structure_Å": "C1 0.00 0.00 3.29; H2 -0.13 -0.05 4.38; H3 -0.11 -1.02 2.89; H4 1.02 0.36 3.09; C5 -1.05 0.95 2.70; C6 -2.45 0.42 3.07; H7 -3.24 1.09 2.69; H8 -2.55 0.39 4.16; H9 -2.61 -0.60 2.69; C10 -0.87 2.36 3.27; H11 0.14 2.74 3.07; H12 -1.02 2.33 4.36; H13 -1.60 3.06 2.84; N14 -0.92 0.99 1.20; Mo(s) -1.24 -0.57 -0.12; Mo(s) -2.15 1.90 -0.21; Mo(s) 0.56 1.88 -0.08; O(l) 1.99 0.94 1.04; O(l) 1.01 3.58 1.06; O(l) -3.44 2.80 1.05"}, "notes": ["Some of the clean face's values are from a cell of another width."], "run_times": ["a search for a fragment's layers with the learned potential PET-MAD (137 atoms): 3,365 s on 16 vCPUs (AMD EPYC).", "anneals by molecular dynamics, and relaxations with a learned potential, and not DFT (116 atoms): 121 s on one shared H100.", "relaxations with a learned potential, and not DFT, 2 runs (116 to 130 atoms): 2 s each on one shared H100.", "rev-vdW-DF2 relaxation of a slab in our DFT code, 8 runs (116 to 130 atoms): 97 to 563 s each on 16 vCPUs (AMD EPYC).", "rev-vdW-DF2 single point on a slab in our DFT code, with a search for lower electronic states, 3 runs (116 atoms): 46 to 705 s each on 16 vCPUs (AMD EPYC).", "a search for a fragment's poses with the learned potential PET-MAD (114 atoms): 993 s on 16 vCPUs (Intel Xeon).", "a search for a fragment's poses among spectators with the learned potential PET-MAD (130 atoms): 493 s on 16 vCPUs (Intel Xeon).", "r²SCAN+rVV10 single point on a slab in our DFT code, with a search for lower electronic states, 2 runs (116 to 130 atoms): 399 to 1,180 s each on 16 vCPUs (AMD EPYC, Intel Xeon).", "optB88-vdW single point on a slab in our DFT code, with a search for lower electronic states, 2 runs (116 to 130 atoms): 96 to 431 s each on 16 vCPUs (AMD EPYC, Intel Xeon).", "RPBE single point on a slab in our DFT code, with a search for lower electronic states, 2 runs (116 to 130 atoms): 84 to 96 s each on 16 vCPUs (AMD EPYC).", "a run of our DFT code that needed more memory (130 atoms): 1,128 s on 16 vCPUs (Intel Xeon).", "rev-vdW-DF2 single point on a slab in our DFT code, with a search for lower electronic states (130 atoms): 1,354 s on 32 vCPUs (Intel Xeon).", "rev-vdW-DF2 force constants of an adsorbate by finite differences in our DFT code, 3 runs (130 atoms): 1,917 to 4,396 s each on 16 vCPUs (Intel Xeon)."]}